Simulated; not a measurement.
{"formula": "Rb2TlCaCl5", "space_group": "P4/mmm", "property": "band gap", "method": {"name": "HSE06, without phonons or spin–orbit coupling, but for the values that name the coupling", "program": "dft", "known_error": "In our tests on ten halides of Tl or Pb, HSE06 without spin–orbit coupling missed the measured gap by 0.3 eV on average, either way."}, "notes": ["The change that spin–orbit coupling makes to the gap is from HSE06 made self-consistent with it.", "In our tests on five halides of Tl or Pb, HSE06's gap with the coupling was 0.4 to 1.0 eV narrower than the measured one."], "structure": {"cell": {"a": 5.16, "c": 11.482}, "sites": [["Rb", "2g", 0, 0, 0.2844], ["Tl", "1c", 0.5, 0.5, 0], ["Ca", "1d", 0.5, 0.5, 0.5], ["Cl", "1a", 0, 0, 0], ["Cl", "2e", 0, 0.5, 0.5], ["Cl", "2h", 0.5, 0.5, 0.2638]], "relaxed_in": "r²SCAN+rVV10", "starting_structure": "a calculated one from the Alexandria database"}, "values": {"band_gap_eV": 4.52, "gap_type": "direct", "valence_top_at": "R", "conduction_bottom_at": "R", "least_direct_gap_eV": 4.52, "band_gap_with_spin_orbit_eV": 4.25, "least_direct_gap_with_spin_orbit_eV": 4.25}, "ground_state": {"method": "r²SCAN+rVV10", "program": "dft", "energy_above_hull_meV_per_atom": 73, "band_gap_eV": 3.86, "band_gap_with_spin_orbit_eV": 3.59, "magnetic_order": "none"}, "run_times": {"this_property": ["HSE06 single point with band energies (9 atoms, 16 k-points, bands at 1 k-point): 9 s on 16 vCPUs (Intel Xeon).", "HSE06+SOC single point with band energies (9 atoms, 16 k-points, bands at 1 k-point): 20 s on 16 vCPUs (AMD EPYC).", "Together these used 7.7 vCPU-minutes."]}}